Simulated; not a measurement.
{"formula": "CdV2O6", "space_group": "C2/m", "property": "effective masses", "method": {"name": "r²SCAN without spin–orbit coupling or phonons, as the bare bands' conductivity masses, averaged over each edge's carriers at 300 K", "program": "The DFT code and BoltzTraP2 26.3.1", "known_error": "In our tests against HSE06 with spin–orbit coupling, r²SCAN's mean masses were 8% off for the electrons of 12 semiconductors and 13% off for the holes of nine, which were mostly too light."}, "notes": ["A carrier's mass is the harmonic mean over directions.", "The distance to the next band is the least at one k-point, among the states within 0.1 eV of the edge.", "Coordinates of k are in the reciprocal axes of the conventional cell.", "The remaining notes are on the crystal's structure and ground state.", "In our tests on thirteen oxides of pentavalent V, the gap in r²SCAN was from 13% narrower than the measured one to 30% wider, and more often wider."], "structure": {"cell": {"a": 9.403, "b": 3.538, "c": 6.979, "beta": 112.48}, "sites": [["Cd", "2a", 0, 0, 0], ["V", "4i", 0.1863, 0, 0.6398], ["O", "4i", 0.0298, 0, 0.6976], ["O", "4i", 0.3051, 0, 0.4361], ["O", "4i", 0.3338, 0, 0.8706]], "relaxed_in": "r²SCAN", "starting_structure": "a measured one from the Crystallography Open Database"}, "values": {"electron_mass_mₑ": 2.6, "electron_masses_by_direction_mₑ": {"along b": 1.5, "at 12° from the normal to the bc plane": 2.8, "at 12° from c": 7.5}, "electron_density_of_states_mass_mₑ": 6.7, "effective_density_of_conduction_states_at_300_K_per_cm3": 4.4e+20, "conduction_bottom_at": "near k = (0.51, 0.36, −0.54)", "distance_to_the_next_conduction_band_eV": 0.11, "hole_mass_mₑ": 1.3, "hole_masses_by_direction_mₑ": {"at 12° from a": 0.9, "at 12° from the normal to the ab plane": 1.1, "along b": 4.2}, "hole_density_of_states_mass_mₑ": 2.5, "effective_density_of_valence_states_at_300_K_per_cm3": 1e+20, "valence_top_at": "zone-boundary point k = (0.5, 0.5, −0.5)", "distance_to_the_next_valence_band_eV": 0.47}, "ground_state": {"method": "r²SCAN", "program": "dft", "energy_above_hull_meV_per_atom": 0, "magnetic_order": "none"}, "run_times": {"this_property": ["r²SCAN single point with band energies, 2 runs (9 atoms, 100 k-points): 5 s (bands at 1 k-point) and 9 s (bands at 134 k-points) on 4 vCPUs (AMD EPYC).", "r²SCAN single point with band energies, 4 runs (9 atoms, 100 k-points): from 4 s to 8 s (both of those: bands at 320 k-points) on 16 vCPUs, summing to 26 s.", "BoltzTraP2, band interpolation and Boltzmann transport (9 atoms, 5 bands, 638 irreducible k-points): 12 s on 4 vCPUs (AMD EPYC).", "Together these used 8.7 vCPU-minutes."]}}